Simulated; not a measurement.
{"formula": "In6IrO12", "space_group": "R-3", "property": "altermagnetism and spin splitting", "method": {"name": "r²SCAN", "program": "dft", "known_error": "Its classing of a given order agreed with a second analysis for all 137 antiferromagnets in our tests, so it is as sure as the calculated order and structure."}, "notes": ["These values belong to the calculated collinear order, which may well not be the real one, and another order would have others.", "The values leave out spin–orbit coupling.", "The remaining notes are on the crystal's structure and ground state.", "With spin–orbit coupling a gap in r²SCAN is usually too narrow, so it needn't be nearer the real one than the gap without.", "The magnetic orders were compared without spin–orbit coupling, which is strong on Ir, and can change which is lowest.", "r²SCAN can choose the wrong magnetic order, or give one to a crystal that really has none."], "caution": "The crystal's structure or ground state is in some doubt; see the notes after the results.", "structure": {"cell": {"a": 9.477, "c": 8.977}, "sites": [["In", "18f", 0.0367, 0.2514, 0.6459], ["Ir", "3a", 0, 0, 0], ["O", "18f", 0.0224, 0.22, 0.3956], ["O", "18f", 0.0252, 0.1834, 0.8849]], "relaxed_in": "r²SCAN", "starting_structure": "a calculated one from the Alexandria database"}, "values": {"is_altermagnet": false, "largest_spin_moment_within_a_sphere_μB": 1.14}, "ground_state": {"method": "r²SCAN", "program": "dft", "energy_above_hull_meV_per_atom": 22, "magnetic_order": "antiferromagnetic"}, "notes_on_the_results": {"notes": ["In the calculated order, spins are opposed in 2/3 of the Ir–Ir pairs at 6.24 Å and in 2/3 at 8.11 Å. The real crystal's pattern can be another.", "It isn't an altermagnet, since a translation takes one spin's atoms to the other's, which makes the two spins' bands the same at every k-point. None of the orders that were searched is one.", "The remaining notes are on the crystal's structure and ground state.", "The ground state's band edges weren't searched for again with spin–orbit coupling, so its gap with that may be too wide.", "Without a U, the gap in r²SCAN of a compound with moments on an open d shell can be several times too narrow."]}}